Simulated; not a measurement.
{"formula": "CuZn", "space_group": "C2/m", "property": "plasma frequency and Fermi velocity", "method": {"name": "r²SCAN", "program": "Our DFT code and BoltzTraP2 26.3.1", "known_error": "In our tests on 28 metals, its plasma frequencies missed the measured ones by 13% in the median and were mostly too high, most of all in the magnets Fe and FeSn, at 1.7 and 2.6 times the measured."}, "notes": ["BoltzTraP2 interpolated the bands from 1074 irreducible k-points. The sums over the Fermi surface are at 300 K, without spin–orbit coupling. The plasma frequency is Drude's, unscreened. All electrons are taken to have one mean free path λ, which isn't calculated. Correlations that make electrons heavier are left out."], "caution": "The crystal's structure or ground state is in some doubt; see the notes after the results.", "structure": {"cell": {"a": 9.323, "b": 2.723, "c": 4.32, "beta": 114.43}, "sites": [["Cu", "4i", 0.128, 0, 0.3169], ["Zn", "4i", 0.3792, 0, 0.1869]], "relaxed_in": "r²SCAN", "starting_structure": "a calculated one from the Alexandria database"}, "values": {"plasma_frequency_eV": 8.91, "rms_fermi_velocity_1e5_m_per_s": 12.4, "resistivity_times_mean_free_path_1e-16_ohm_m2": 7.95, "lowest_plasma_frequency_eV": 8.78, "highest_plasma_frequency_eV": 9.0, "resistivity_times_mean_free_path_along_best_axis_1e-16_ohm_m2": 7.69, "resistivity_times_mean_free_path_along_worst_axis_1e-16_ohm_m2": 8.14}, "ground_state": {"method": "r²SCAN", "program": "our DFT code", "energy_above_hull_meV_per_atom": 18, "magnetic_order": "none"}, "repeats": [{"of": "a sum over the Fermi surface", "report": ["Fermi surface at 300 K, on the structure that our DFT code relaxed, by BoltzTraP2 on VASP's bands in r²SCAN without spin–orbit coupling.", "The plasma frequency is 9.01 eV at 10° from a, 8.96 along b and 8.79 at 10° from the normal to the ab plane, with a root mean square of 8.92. The root-mean-square velocity is 12.5 × 10⁵ m/s. On its own k-mesh and at 300 K, this sum has 0.24 states per eV and atom at the Fermi level.", "With one mean free path for all electrons, the resistivity times that path is 7.68 × 10⁻¹⁶ Ω m² along b, 8.02 along a and 8.13 normal to the ab plane, with a harmonic mean of 7.94.", "Each run chooses its own uniform k-mesh, which here has 4,096 points, so part of any difference from another run may be the mesh's."], "run_times": {"this_calculation": ["BoltzTraP2, band interpolation and Boltzmann transport, 2 runs (4 atoms, 3 bands): 9 s (414 irreducible k-points) and 16 s (1,074 irreducible k-points) on 4 vCPUs (Intel Xeon)."]}}], "notes_on_the_results": {"notes": ["The plasma frequency is 9.00 eV at 9° from a, 8.95 along b and 8.78 at 9° from the normal to the ab plane, with a root mean square of 8.91. On their own k-mesh, these sums have 0.24 states per eV and atom at the Fermi level.", "The resistivity times λ is 7.69 × 10⁻¹⁶ Ω m² along b, 8.03 along a and 8.14 normal to the ab plane, with a harmonic mean of 7.95.", "The remaining notes are on the crystal's structure and ground state.", "Another structure of this formula, a measured one (COD 9008814) in space group Pm-3m, lies 16 meV per atom below the crystal."]}, "run_times": {"this_property": ["Our DFT code, r²SCAN single point with band energies, 2 runs (4 atoms, 972 k-points): 17 s (bands at 320 k-points) and 20 s (bands at 414 k-points) on 4 vCPUs (Intel Xeon).", "Our DFT code, r²SCAN single point with band energies (4 atoms, 972 k-points, bands at 1,074 k-points): 7 s on 16 vCPUs (Intel Xeon).", "BoltzTraP2, band interpolation and Boltzmann transport, 2 runs (4 atoms, 3 bands): 13 s (1,074 irreducible k-points) and 14 s (414 irreducible k-points) on 4 vCPUs (Intel Xeon).", "Together these used 6.1 vCPU-minutes."]}}